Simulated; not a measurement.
{"formula": "SrErCuS3", "space_group": "Cmcm", "property": "large polarons", "method": {"name": "r²SCAN, by Fröhlich's model and Feynman's solution of it, from the band masses, the Born charges and the vibrations at Γ", "program": "our DFT code", "known_error": "In our tests on six simple semiconductors and halides, the electrons' coupling lay within 20% of the value that follows from measurements in five (listed by Devreese, arXiv:cond-mat/0004497) and was half of it in CuCl (whose measured phonon we took from memory), and holes, edges of d or f bands and compounds of Pb, Bi or Po weren't tested; none of those tests used our PAW files with 4f in the core."}, "notes": ["With 4f held in the core, the band edges are those of the other electrons, and the real crystal may have a 4f level between them.", "Masses are in electron masses, at the polar phonons' energy from each band edge, and α is the Fröhlich coupling. The model leaves out short-range forces, which can trap a carrier whatever its α.", "Here k is in the reciprocal vectors of the cell that is given.", "The remaining notes are on the crystal's structure and ground state.", "Er is calculated as trivalent, with its 4f electrons held in the core, so their moment and levels are left out. Its PAW file is pslibrary's, regenerated with an added f projector that was set by agreement with VASP.", "r²SCAN puts Cu's and Ag's filled d levels too high, so such a compound's gap is typically 0.6 to 1.1 eV too narrow, and can close."], "values": {"electron_frohlich_coupling": 1.68, "electron_polaron_binding_meV": 53, "electron_polaron_mass_m_e": 0.85, "hole_frohlich_coupling": 2.0, "hole_polaron_binding_meV": 63, "hole_polaron_mass_m_e": 1.3, "mean_longitudinal_polar_phonon_meV": 31}, "structure": {"cell": {"a": 3.91, "b": 12.998, "c": 10.105}, "sites": [["Sr", "4c", 0, 0.2517, 0.25], ["Er", "4a", 0, 0, 0], ["Cu", "4c", 0, 0.5277, 0.25], ["S", "4c", 0, 0.9249, 0.25], ["S", "8f", 0, 0.3646, 0.5675]], "relaxed_in": "r²SCAN", "starting_structure": "a measured one from the Crystallography Open Database"}, "ground_state": {"method": "r²SCAN", "program": "our DFT code", "energy_above_hull_meV_per_atom": 0, "magnetic_order_without_4f_moments": "none"}, "notes_on_the_results": {"notes": ["ε∞ is 6.00 and ε₀ is 14.5, and 1/ε∞ − 1/ε₀, as a mean over directions, is 0.0972. The longitudinal polar modes that screen most lie between 18 and 37 meV.", "Electrons, at the zone-boundary point k = (0, 1, 0): the conductivity mass is 0.61, and α uses ⟨√m⟩² = 0.64. Summed over the polar modes, α is 1.68, and with a mean phonon of 31 meV the length √(ħ/2mω) is 13.8 Å. The polaron is bound by 52.9 meV, and its mass is 0.85.", "Holes, at Γ: the conductivity mass is 0.84, and α uses ⟨√m⟩² = 0.91. Summed over the polar modes, α is 2.00, and with a mean phonon of 31 meV the length √(ħ/2mω) is 11.7 Å. The polaron is bound by 63.3 meV, and its mass is 1.3. With the band's anisotropy, the coupling adds to the polaron's mass, to first order, as α = 2.44 would in a round band. By direction and band, the masses run from about 0.31 to 1.9 or more, so one mass stands for them only roughly.", "Each band within 0.12 eV of an edge is calculated out to 0.4 Å⁻¹ from it, and interpolated smoothly between the calculated directions. The conductivity mass is from the carriers' mean squared speed in those bands, by Boltzmann's weights. Their kT is set to two fifths of the phonons' energy, so that a parabolic band's current would be carried at that energy.", "For the coupling and the range of masses, a band is taken as a parabola in each direction, which understates α and the polaron's mass where it flattens further out. Where it doesn't reach the phonons' energy, the parabola is fitted where it comes nearest to that, and is rough. In the coupling, a split-off band counts by its Boltzmann factor at 300 K, or is left out if it's over 0.04 eV away and flat in some direction. A polaron's mass is the conductivity mass times the factor that Feynman's whole solution gives for the ellipsoid that best fits its band."]}, "run_times": {"this_property": ["Our DFT code, r²SCAN DFPT Γ-point phonons, permittivity and Born charges with their ground state (12 atoms, 81 k-points, 160-point k-mesh for the field's response in a reduced basis, 336-point k-mesh for the sum of the electric susceptibility): 8.8 min on 16 vCPUs (Intel Xeon).", "Our DFT code, r²SCAN single point with band energies, 2 runs (12 atoms, 48 k-points, bands at 56 k-points): 26 to 27 s each on 4 vCPUs (Intel Xeon).", "Together these used 2.4 vCPU-hours."]}}